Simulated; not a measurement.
{"series": "one dangling bond's passivants (at H173, a dangling bond on N, backed by three Ga) in a stack of SiO₂ on the polar faces of GaN, by the passivant", "what_changes": "the passivant", "about": "These values are gathered from the members' own records, and the series may have further members that aren't given here. A pair of members is compared in the methods that have both. The methods disagree on it if two put it in opposite orders, each by more than any stated margin, and it's otherwise too close to tell if one is within that margin. Signs are counted likewise. A percentage is null where the mean size is within the margin. Agreement between methods doesn't show that they're right.", "quantities": [{"quantity": "the binding energy against the free atoms or radicals, in eV, with the Fermi level at mid-gap in GaN", "methods_and_checks": ["Plane-wave PAW DFT, with waves that fade out about a cutoff of 510 eV and end at 561, the one k-point (¼, ¼, ¼) and 0.01 eV of Gaussian smearing. The meta-GGA r²SCAN and the screened hybrid HSE06 each relaxed all the atoms, at a fixed lattice. The learned potential PET-MAD proposed the forms. Each defect is in its lowest held charge, and a group such as OH is whole unless a note says otherwise. A layer's band edges are calculated apart, in the same functional on a k-mesh, and lined up by the potential at its inner atoms. They are the bulk material's, and lack a thin layer's confinement, though a monolayer's are those of the lone sheet. A crystal's have r²SCAN's shift from spin–orbit coupling, which nothing else has, and a glass's lie in the tails of its bands. Against 10 measured activation energies of H₂'s reaction with dangling bonds and of the H's loss, with zero-point terms, HSE06 was 0.35 eV off on average (16% of their size). That missed our marks, but beat predicting no change between like cases. The others' mean misses were: HISS 0.36 eV (17%), r²SCAN 0.39 eV (18%). At the Si and Ge of a channel, its barriers counted from H₂ in the gas were on average 0.33 eV too low (21%), and its energies to free an H atom 0.48 eV too high (18%). Some of the measured barriers count from H₂ dissolved in the oxide, which could move that first error by 0.1 eV (6%) either way. Those are all in Si, SiGe, SiC or SiO₂, and no other material's, passivant's or step's energy was checked. r²SCAN's anharmonic X–H stretches were on average 2.6% from 12 measured ones, some of them on free surfaces. That failed our check, as it did no better between like cases than predicting no change. Against 10 measured levels of dangling bonds at Si and SiC under SiO₂, HSE06 was 0.58 eV off on average (28% of the gap). That failed our check, as it did no better between like cases than predicting no change. On Si its +1/0 levels were on average 0.31 eV too low (28%), and its 0/−1 levels 0.13 eV too high (12%). On SiC those of a C adatom over a second-layer C, which may not be the measured centre, were 2.01 eV too high (62%). On the hollow site, which was tried afterwards, its +1/0 level was 0.43 eV too low (13%), and its 0/−1 level 0.92 eV too high (28%). Against 46 measured levels of main-group defects in bulk crystals, placed in the middle of such stacks' channels, HSE06 gave a value for 43, and was 0.13 eV off on average (7% of the gap). That missed our marks, but beat predicting no change between like cases. Against 24 measured levels of transition metals placed likewise, HSE06 was 0.18 eV off on average (13% of the gap). That passed our check. Against 9 measured levels in insulators, which are less surely assigned, HSE06 gave a value for 7, and was 0.54 eV off on average (8% of the insulator's calculated gap), mostly too low. That missed our marks, but beat predicting no change between like cases. Against 36 measured valence offsets at insulators, HSE06 was 0.73 eV off on average (36% of their size), mostly too low. That missed our marks, but beat predicting no change between like cases. HSE06's isotropic hyperfine couplings were a median of 22% from 9 measured ones. That missed our marks, but beat predicting no change between like cases. For SiO₂ on the polar faces of GaN, the HSE06 barrier for holes from GaN into amorphous SiO₂, at its (0001) face, is 1.16 eV (53%) under the median of 4 laboratories' measurements, which span 1.4 eV. For SiO₂ on the polar faces of GaN, the HSE06 barrier for holes from GaN into amorphous SiO₂, at its (000-1) face, is 1.60 eV (60%) under the median of 2 laboratories' measurements, which span 1.1 eV. For SiO₂ on the polar faces of GaN, the HSE06 barrier for electrons from GaN into amorphous SiO₂, at its (0001) face, is 0.31 eV (11%) over one laboratory's measurement. For SiO₂ on the polar faces of GaN, the HSE06 barrier for electrons from GaN into amorphous SiO₂, at its (000-1) face, is 1.10 eV (52%) over one laboratory's measurement."], "members": [{"member": "F", "note": "The stack was built round an H atom at this site, so a larger passivant may have less room than one that was there as the insulator grew. In HSE06's charge −1 the passivant has left the defect's own atoms, and bonds to Ga169. In HSE06's charge −2 the passivant has left the defect's own atoms, and bonds to Ga169 and Si196. With the passivant: In HSE06's charge −1 and −2 every held start rebonded, so that the defect left the site at which it was made, or spread into the glass. A level to a charge that stayed includes that rearrangement, which needn't be undone when the carrier returns. ", "HSE06": 1.95, "HISS": 1.88, "r²SCAN": 2.07}, {"member": "H", "HSE06": 4.97, "HISS": 5.01, "r²SCAN": 4.92}], "agreement": {"margin": 0.05, "all methods": {"on_each_member's_sign": {"agree": 2, "disagree": 0}, "on_each_pair's_order": {"agree": 1, "disagree": 0}}, "HISS against HSE06": {"on_each_member's_sign": {"agree": 2, "disagree": 0}, "on_each_pair's_order": {"agree": 1, "disagree": 0}, "mean_difference": -0.015, "mean_absolute_difference_as_percent_of_the_mean_size": 1.6, "mean_absolute_difference_in_changes_between_members_as_percent_of_their_mean_size": 3.6}, "r²SCAN against HSE06": {"on_each_member's_sign": {"agree": 2, "disagree": 0}, "on_each_pair's_order": {"agree": 1, "disagree": 0}, "mean_difference": 0.035, "mean_absolute_difference_as_percent_of_the_mean_size": 2.5, "mean_absolute_difference_in_changes_between_members_as_percent_of_their_mean_size": 5.6}}}, {"quantity": "the energy that passivation takes up, in eV, with atoms exchanged with their elements and the Fermi level at mid-gap in GaN", "methods_and_checks": ["Plane-wave PAW DFT, with waves that fade out about a cutoff of 510 eV and end at 561, the one k-point (¼, ¼, ¼) and 0.01 eV of Gaussian smearing. The meta-GGA r²SCAN and the screened hybrid HSE06 each relaxed all the atoms, at a fixed lattice. The learned potential PET-MAD proposed the forms. Each defect is in its lowest held charge, and a group such as OH is whole unless a note says otherwise. A layer's band edges are calculated apart, in the same functional on a k-mesh, and lined up by the potential at its inner atoms. They are the bulk material's, and lack a thin layer's confinement, though a monolayer's are those of the lone sheet. A crystal's have r²SCAN's shift from spin–orbit coupling, which nothing else has, and a glass's lie in the tails of its bands. Against 10 measured activation energies of H₂'s reaction with dangling bonds and of the H's loss, with zero-point terms, HSE06 was 0.35 eV off on average (16% of their size). That missed our marks, but beat predicting no change between like cases. The others' mean misses were: HISS 0.36 eV (17%), r²SCAN 0.39 eV (18%). At the Si and Ge of a channel, its barriers counted from H₂ in the gas were on average 0.33 eV too low (21%), and its energies to free an H atom 0.48 eV too high (18%). Some of the measured barriers count from H₂ dissolved in the oxide, which could move that first error by 0.1 eV (6%) either way. Those are all in Si, SiGe, SiC or SiO₂, and no other material's, passivant's or step's energy was checked. r²SCAN's anharmonic X–H stretches were on average 2.6% from 12 measured ones, some of them on free surfaces. That failed our check, as it did no better between like cases than predicting no change. Against 10 measured levels of dangling bonds at Si and SiC under SiO₂, HSE06 was 0.58 eV off on average (28% of the gap). That failed our check, as it did no better between like cases than predicting no change. On Si its +1/0 levels were on average 0.31 eV too low (28%), and its 0/−1 levels 0.13 eV too high (12%). On SiC those of a C adatom over a second-layer C, which may not be the measured centre, were 2.01 eV too high (62%). On the hollow site, which was tried afterwards, its +1/0 level was 0.43 eV too low (13%), and its 0/−1 level 0.92 eV too high (28%). Against 46 measured levels of main-group defects in bulk crystals, placed in the middle of such stacks' channels, HSE06 gave a value for 43, and was 0.13 eV off on average (7% of the gap). That missed our marks, but beat predicting no change between like cases. Against 24 measured levels of transition metals placed likewise, HSE06 was 0.18 eV off on average (13% of the gap). That passed our check. Against 9 measured levels in insulators, which are less surely assigned, HSE06 gave a value for 7, and was 0.54 eV off on average (8% of the insulator's calculated gap), mostly too low. That missed our marks, but beat predicting no change between like cases. Against 36 measured valence offsets at insulators, HSE06 was 0.73 eV off on average (36% of their size), mostly too low. That missed our marks, but beat predicting no change between like cases. HSE06's isotropic hyperfine couplings were a median of 22% from 9 measured ones. That missed our marks, but beat predicting no change between like cases. For SiO₂ on the polar faces of GaN, the HSE06 barrier for holes from GaN into amorphous SiO₂, at its (0001) face, is 1.16 eV (53%) under the median of 4 laboratories' measurements, which span 1.4 eV. For SiO₂ on the polar faces of GaN, the HSE06 barrier for holes from GaN into amorphous SiO₂, at its (000-1) face, is 1.60 eV (60%) under the median of 2 laboratories' measurements, which span 1.1 eV. For SiO₂ on the polar faces of GaN, the HSE06 barrier for electrons from GaN into amorphous SiO₂, at its (0001) face, is 0.31 eV (11%) over one laboratory's measurement. For SiO₂ on the polar faces of GaN, the HSE06 barrier for electrons from GaN into amorphous SiO₂, at its (000-1) face, is 1.10 eV (52%) over one laboratory's measurement."], "members": [{"member": "F", "note": "The stack was built round an H atom at this site, so a larger passivant may have less room than one that was there as the insulator grew. In HSE06's charge −1 the passivant has left the defect's own atoms, and bonds to Ga169. In HSE06's charge −2 the passivant has left the defect's own atoms, and bonds to Ga169 and Si196. With the passivant: In HSE06's charge −1 and −2 every held start rebonded, so that the defect left the site at which it was made, or spread into the glass. A level to a charge that stayed includes that rearrangement, which needn't be undone when the carrier returns. ", "HSE06": -1.18, "HISS": -1.23, "r²SCAN": -1.21}, {"member": "H", "HSE06": -2.71, "HISS": -2.75, "r²SCAN": -2.58}, {"member": "O in place of the N", "HSE06": -4.41, "HISS": -4.46, "r²SCAN": -4.32}, {"member": "S in place of the N", "HSE06": -1.53, "HISS": -1.56, "r²SCAN": -1.36}, {"member": "Se in place of the N", "HSE06": -0.72, "HISS": -0.72, "r²SCAN": -0.52}], "agreement": {"margin": 0.05, "all methods": {"on_each_member's_sign": {"agree": 5, "disagree": 0}, "on_each_pair's_order": {"agree": 10, "disagree": 0}}, "HISS against HSE06": {"on_each_member's_sign": {"agree": 5, "disagree": 0}, "on_each_pair's_order": {"agree": 10, "disagree": 0}, "mean_difference": -0.034, "mean_absolute_difference_as_percent_of_the_mean_size": 1.6, "mean_absolute_difference_in_changes_between_members_as_percent_of_their_mean_size": 1.3}, "r²SCAN against HSE06": {"on_each_member's_sign": {"agree": 5, "disagree": 0}, "on_each_pair's_order": {"agree": 10, "disagree": 0}, "mean_difference": 0.112, "mean_absolute_difference_as_percent_of_the_mean_size": 5.9, "mean_absolute_difference_in_changes_between_members_as_percent_of_their_mean_size": 6.1}}}]}